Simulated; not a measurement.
{"formula": "C10H9F2N3O", "space_group": "P-1", "property": "effective masses", "method": {"name": "r²SCAN+rVV10 without spin–orbit coupling or phonons, as the bare bands' conductivity masses, averaged over each edge's carriers at 300 K", "program": "The DFT code and BoltzTraP2 26.3.1"}, "notes": ["A carrier's mass is the harmonic mean over directions.", "The distance to the next band is the least at one k-point, among the states within 0.1 eV of the edge.", "A density-of-states mass gives the effective density of states at 300 K, and can lie under the conductivity mass where a band isn't parabolic.", "Values are capped at 50 mₑ. A heavier mass is only rough, and the interpolation's noise can make it far too light.", "Coordinates of k are in the reciprocal axes of the conventional cell.", "The remaining notes are on the crystal's structure and ground state.", "In a crystal of molecules, the gap in r²SCAN+rVV10 was typically 35 to 45% narrower than by G₀W₀ in our tests."], "structure": {"cell": {"a": 7.029, "b": 7.838, "c": 8.67, "alpha": 87.42, "beta": 81.78, "gamma": 85.42}, "sites": [["C", "2i", 0.1471, 0.0083, 0.2656], ["C", "2i", 0.1807, 0.515, 0.682], ["C", "2i", 0.1849, 0.3996, 0.8078], ["C", "2i", 0.1998, 0.8252, 0.2953], ["C", "2i", 0.2555, 0.4611, 0.5326], ["C", "2i", 0.2607, 0.2314, 0.7871], ["C", "2i", 0.2981, 0.5483, 0.2498], ["C", "2i", 0.2978, 0.7379, 0.0163], ["C", "2i", 0.334, 0.2932, 0.5102], ["C", "2i", 0.3345, 0.1794, 0.6379], ["H", "2i", 0.0384, 0.0232, 0.187], ["H", "2i", 0.0886, 0.0674, 0.3753], ["H", "2i", 0.1206, 0.6453, 0.6978], ["H", "2i", 0.1273, 0.4403, 0.924], ["H", "2i", 0.2715, 0.075, 0.2111], ["H", "2i", 0.2625, 0.1428, 0.8864], ["H", "2i", 0.3668, 0.6233, 0.9597], ["H", "2i", 0.3938, 0.2537, 0.3945], ["H", "2i", 0.3933, 0.0484, 0.6197], ["O", "2i", 0.3501, 0.4152, 0.1828], ["N", "2i", 0.1893, 0.7491, 0.4317], ["N", "2i", 0.2514, 0.5794, 0.4059], ["N", "2i", 0.2674, 0.7105, 0.18], ["F", "2i", 0.1262, 0.7832, 0.9625], ["F", "2i", 0.4075, 0.8716, 0.977]], "relaxed_in": "r²SCAN+rVV10", "starting_structure": "a measured one from the Crystallography Open Database"}, "values": {"electron_mass_mₑ": 5.7, "electron_masses_by_direction_mₑ": {"at 8° from a": 2.8, "at 12° from [01−1]": 6.6, "at 10° from [011]": 41}, "electron_density_of_states_mass_mₑ": 5.7, "effective_density_of_conduction_states_at_300_K_per_cm3": 3.4e+20, "conduction_bottom_at": "zone-boundary point k = (0, 0.5, 0)", "distance_to_the_next_conduction_band_eV": 0.01, "hole_mass_mₑ": 19, "hole_masses_by_direction_mₑ": {"at 7° from b": 12, "at 11° from a": 16, "at 4° from the normal to the ab plane": "over 50"}, "hole_density_of_states_mass_mₑ": 12, "effective_density_of_valence_states_at_300_K_per_cm3": 9.8e+20, "valence_top_at": "zone-boundary point k = (0, 0.5, 0.5)", "distance_to_the_next_valence_band_eV": 0.08}, "ground_state": {"method": "r²SCAN+rVV10", "program": "dft", "energy_above_hull_meV_per_atom": 288, "magnetic_order": "none"}, "notes_on_the_results": {"notes": ["The valence band comes within 0.02 eV of its top at the zone-boundary point k = (0, 0.5, 0) too.", "Holes, whose edge lies at the zone-boundary point k = (0, 0.5, 0.5): 12.1 mₑ at 7° from b, 15.9 at 11° from a and 61 at 4° from the normal to the ab plane, with a harmonic mean of 18.5. Their band comes within 0.02 eV of that edge at the zone-boundary point k = (0, 0.5, 0), where the gap counts as direct. Their density-of-states mass, with all bands and valleys, is 11.5 mₑ. At the edge's own wavevector, the next band lies 0.08 eV lower. Among the states within 0.1 eV of the edge, that vertical distance is no smaller.", "The remaining notes are on the crystal's structure and ground state.", "Its volume ends 9% smaller than in the measured structure from which it began. The calculation leaves out thermal and zero-point expansion."], "on_the_method": {"known_error": "We have no test on crystals of molecules or on bands as narrow as its electrons' and holes', whose masses depend strongly on the functional, and whose real carriers often hop as small polarons."}}, "run_times": {"this_property": ["r²SCAN+rVV10 single point with band energies, 5 runs (50 atoms, 24 k-points): from 13 s (bands at 61 k-points) to 76 s (bands at 320 k-points) on 16 vCPUs, summing to 3.6 min.", "BoltzTraP2, band interpolation and Boltzmann transport (50 atoms, 5 bands, 325 irreducible k-points): 4 s on 4 vCPUs (AMD EPYC).", "Together these used 57 vCPU-minutes."]}}